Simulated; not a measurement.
{"formula": "Cs2CeCl6", "space_group": "P-3m1", "property": "refractive index and optical absorption", "method": {"name": "r²SCAN+rVV10 by independent particles, moved to HSE06's gap, without excitons, local fields, phonons or spin–orbit coupling", "program": "dft", "known_error": "In our tests on 54 crystals with direct gaps over 1.2 eV, it missed the refractive index measured below the gap by 3% on average, while Abbe numbers were about a quarter too high, and absorption near the edge was often only half the measured."}, "notes": ["r²SCAN+rVV10 misplaces the f levels of Ce, so the transitions from or to them are unreliable.", "The onsets share the error of HSE06's gap. In our three tests on gaps that end in an empty f level, HSE06 without spin–orbit coupling lay 0 to 1.1 eV above the measured optical gap.", "The remaining notes are on the crystal's structure and ground state.", "The gap of a halide in r²SCAN+rVV10 is typically 25 to 35% too narrow, by our tests."], "caution": "Some of these results are doubtful; see the notes after them.", "structure": {"cell": {"a": 7.43, "c": 5.969}, "sites": [["Cs", "2d", "1/3", "2/3", 0.2633], ["Ce", "1a", 0, 0, 0], ["Cl", "6i", 0.1696, 0.8304, 0.757]], "relaxed_in": "r²SCAN+rVV10", "starting_structure": "a calculated one from the Materials Project"}, "values": {"refractive_index_at_long_wavelengths": 1.8, "electronic_permittivity": 3.22, "refractive_index_at_589_nm": 1.86, "refractive_index_at_589_nm_by_polarisation": {"across c": 1.87, "along c": 1.83}, "birefringence_at_long_wavelengths": 0.03, "birefringence_at_589_nm": 0.036, "abbe_number": 15, "onset_of_direct_absorption_at_1_per_μm_eV": 3.4, "onset_above_band_gap_eV": 0.19, "onset_of_direct_absorption_at_10_per_μm_eV": 3.45, "direct_absorption_at_589_nm_per_μm": 0, "efficiency_of_an_ideal_solar_cell_0.5_μm_thick_by_direct_absorption_percent": 1.7}, "ground_state": {"method": "r²SCAN+rVV10", "program": "dft", "energy_above_hull_meV_per_atom": 0, "magnetic_order": "none"}, "notes_on_the_results": {"notes": ["Every transition is moved up by 1.35 eV, which makes the least direct gap 3.22 eV, as in HSE06. That is also its band gap, to within 0.02 eV.", "The transition across r²SCAN+rVV10's least direct gap, at Γ, is forbidden or nearly so: its Kane energy 2|p|²/m is under 0.01 eV. The first transition at that point whose mean Kane energy is 1 eV or more lies 2.24 eV higher.", "The polarisations' onsets lie close together: their spread, from where one reaches 1 per μm to where all do, is 0.02 eV.", "Up to 10 eV, the mean ε₂, smoothed, has peaks of 1.8 at 3.7 eV, 2.5 at 5.5 eV and 2.8 at 7.7 eV.", "Spin–orbit coupling, which is left out, narrows the band gap by 0.08 eV, and may move the onsets by as much."]}, "run_times": {"this_property": ["HSE06 single point with band energies (9 atoms, 36 k-points, bands at 3 k-points): 48 s on 16 vCPUs (AMD EPYC).", "r²SCAN+rVV10 single point with independent-particle optics, 2 runs (9 atoms, 80 k-points): 26 s (1 k-point for the optics, 30 empty bands) and 3.9 min (62 empty bands) on 4 vCPUs (AMD EPYC).", "Together these used 30 vCPU-minutes."]}}